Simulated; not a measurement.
{"material": "amorphous Hf₄₂Nb₃₅La₁₈Si₅ oxide", "nominal_atomic_percent": {"Hf": 13.61, "La": 5.83, "Nb": 11.35, "O": 67.59, "Si": 1.62}, "how_its_cells_were_made": "The learned potential PET-MAD-S 1.6 cooled 6 melts of about 101 atoms (starting temperature 4300 to 4500 K) at 94 to 99 K/ps, with its pressure corrected to DFT's, to 45% of their starting temperature, and then to 300 K in a few ps. VASP, in r²SCAN+rVV10 without spin, then relaxed each glass's atoms and volume at 0 K. Springs kept the hot anions from pairing. So fast a quench leaves more disorder than a real glass has, and the composition may really crystallise or unmix.", "cell": "Number 2 of 6. One cell's values scatter about the glass's.", "atoms_in_the_cell": {"Hf": 14, "La": 5, "Nb": 11, "O": 67, "Si": 2}, "structure": {"method": "A learned potential's quench, last relaxed in r²SCAN+rVV10 by our DFT code.", "cubic_cell_side_angstrom": 11.157, "positions_angstrom": {"Hf": [[0.47, 5.88, 1.4], [3.84, 3.56, 8.72], [7.93, 10.89, 6.76], [5.58, 4.93, 6.39], [1.51, 10.22, 11.04], [7.69, 7.95, 4.65], [3.25, 0.62, 2.0], [8.05, 6.06, 1.61], [1.73, 10.79, 4.9], [7.82, 10.6, 0.97], [5.86, 6.17, 10.13], [2.15, 6.87, 9.94], [0.93, 2.46, 10.49], [9.3, 0.28, 3.97]], "La": [[10.44, 8.2, 7.02], [5.19, 11.09, 9.96], [9.15, 3.37, 7.18], [4.23, 8.32, 1.32], [2.78, 3.13, 4.71]], "Nb": [[1.96, 5.9, 6.87], [11.12, 9.2, 2.35], [1.91, 0.41, 7.87], [9.68, 6.41, 9.86], [10.72, 5.6, 4.35], [9.72, 0.53, 9.2], [4.47, 8.08, 5.25], [5.75, 0.09, 3.96], [5.27, 5.48, 3.06], [6.83, 2.87, 10.56], [9.75, 3.09, 1.5]], "O": [[9.84, 6.67, 0.78], [2.09, 6.91, 0.88], [9.04, 10.62, 10.56], [0.69, 6.67, 5.6], [9.68, 5.56, 8.22], [11.09, 9.16, 0.52], [9.73, 10.44, 7.77], [7.18, 4.0, 6.35], [0.67, 0.09, 9.47], [5.33, 2.25, 9.41], [3.92, 4.41, 2.07], [7.02, 5.03, 3.11], [6.15, 6.66, 5.24], [4.14, 3.45, 6.81], [9.34, 6.91, 5.04], [2.04, 1.12, 3.53], [5.06, 8.43, 7.03], [11.09, 10.39, 4.12], [3.6, 6.42, 6.05], [8.53, 9.84, 4.96], [0.02, 7.44, 2.89], [10.26, 4.13, 5.22], [4.31, 7.14, 3.44], [6.23, 0.32, 5.73], [7.06, 1.1, 0.07], [7.86, 5.99, 10.67], [1.68, 1.12, 0.56], [7.73, 8.55, 6.82], [9.0, 1.17, 5.7], [7.86, 7.71, 2.7], [6.29, 9.58, 0.45], [4.5, 10.35, 2.73], [2.72, 5.3, 8.63], [5.88, 9.16, 4.5], [0.38, 5.86, 10.36], [8.2, 1.18, 8.31], [4.14, 7.06, 10.38], [4.61, 1.51, 3.69], [1.07, 5.04, 3.29], [5.36, 4.18, 11.07], [9.41, 10.14, 2.24], [0.29, 3.83, 0.83], [2.8, 3.68, 10.82], [5.38, 5.06, 8.49], [3.52, 10.47, 0.32], [6.57, 7.65, 9.06], [10.69, 2.23, 8.84], [9.83, 1.96, 2.92], [4.75, 4.43, 4.52], [1.51, 4.22, 6.39], [2.25, 2.19, 8.81], [7.91, 3.54, 9.38], [8.0, 3.63, 0.96], [9.71, 4.95, 2.55], [4.35, 2.0, 1.0], [10.11, 1.86, 0.1], [2.11, 8.83, 9.88], [7.35, 0.34, 2.93], [2.22, 1.2, 6.13], [6.56, 10.2, 8.27], [1.05, 10.21, 6.75], [5.87, 6.4, 1.22], [3.09, 9.31, 4.97], [9.78, 8.08, 9.27], [1.16, 7.19, 8.06], [1.75, 9.94, 2.15], [3.45, 10.85, 8.31]], "Si": [[4.03, 3.56, 0.7], [6.46, 8.63, 7.84]]}}, "density": {"method": "The volume that VASP's r²SCAN+rVV10 gave after the learned potential's quench.", "known_error": "It was 4% from the measured density (root mean square) in 45 oxide glasses and dense films.", "g_per_cm3": 6.39}, "thermal_conductivity": {"method": "Calculated by the harmonic theory of Allen and Feldman, in r²SCAN+rVV10 without spin, by our plane-wave PAW DFT code. That relaxed the cell's atoms again at its volume, to 0.003 eV/Å, and found its force constants by perturbation theory, at 500 eV and Γ. They were interpolated to 4×4×4 wavevectors, with the long-ranged forces of the Born charges. A mode's diffusivity sums its couplings to the others by the heat flux, and we gave that sum's delta function a Gaussian's standard deviation of 1.1 meV, which is four spacings of the lower half of the modes. The modes have Bose–Einstein statistics, and the structure is frozen at every temperature. Anharmonicity, the long free paths of sound waves, any electrons' heat and a film's interfaces are left out.", "known_error": "It usually reads low, and it failed its check on films. For about 55 bulk oxide glasses at room temperature, it gave a median 0.8 of the measured value, and 0.65 to 1.1 for eight in ten. About a quarter of those were measured as diffusivities, which we multiplied by our own heat capacities. For 19 oxide and nitride films the median was 0.8 too, but that range was 0.5 to 1.6, and it predicted the changes between one laboratory's films no better than assuming none. In–Zn and In–Ga–Zn oxides read 0.45 to 0.75, and no oxide of Hf or Zr could be checked. Other temperatures are nearly unchecked, and the cold values can be much lower still, as Si₃N₄'s was at 100 K.", "cautions": ["Some of these results are doubtful; see the notes after them."], "at_300_k_w_per_m_k": 0.714, "along_x_y_and_z_at_300_k_w_per_m_k": [0.71, 0.627, 0.804], "by_temperature_w_per_m_k": {"100 K": 0.383, "150 K": 0.506, "200 K": 0.597, "250 K": 0.664, "300 K": 0.714, "400 K": 0.778, "500 K": 0.815, "600 K": 0.837}, "notes_on_the_results": {"cautions": ["In this cell, some interpolated modes away from Γ are imaginary, and are left out."]}}, "dielectric_response": {"method": "Perturbation theory in r²SCAN+rVV10 by our DFT code, on a shifted 2×2×2 mesh, with the ions' part from the harmonic modes at Γ. One soft mode can dominate that part in a cell.", "known_error": "These weren't themselves checked against measurements. In 356 oxide cells both constants were a median 2% above those of a method in VASP, whose static constant erred by about 25% against measured oxides. That one was 1.6 to 1.8 times too high for five of nine films with much La or Zr, and only 0.4 to 0.6 of the four highest measured constants, those of Nb₂O₅, SrTa₂O₆, LaLuO₃ and a bismuth borate.", "electronic_dielectric_constant": 4.06, "static_dielectric_constant": 17.7, "mean_born_charges_e": {"Hf": 4.96, "La": 4.49, "Nb": 5.36, "O": -2.36, "Si": 3.62}}, "run_times": ["r²SCAN+rVV10 relaxation, perturbation theory with a field and Allen–Feldman sums in our DFT code (99 atoms): 734 s on 16 vCPUs (AMD EPYC)."]}